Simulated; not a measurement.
{"formula": "Sr4VMoO8", "space_group": "C2/m", "property": "infrared spectrum", "method": {"name": "r²SCAN+U (U = 1 eV on V and 2.7 eV on Mo), from the harmonic vibrations at Γ and the Born charges, with those charges from Berry phases, and with the electronic permittivity in HSE06", "program": "dft", "known_error": "In our tests of r²SCAN on 200 measured infrared and Raman lines of 41 crystals, half of the frequencies were within 1.6% and nine in ten within 7%, soft ones worst, but no intensity was compared with a measurement; none of those tests was on a magnet."}, "notes": ["In our tests HSE06's electronic permittivity was 5% below the measured one in MnO, and 7 to 25% below PBEsol+U's in four oxides.", "By symmetry, the optical modes are 8Ag + 10Bg, seen in Raman spectra alone; and 7Au + 14Bu, seen in infrared spectra alone.", "Only a few kinds of bond are examined in naming a mode's motion, so it may also stretch others.", "The magnetic order has less symmetry than the atoms, and the modes are averaged over its domains, so any splitting that it causes is left out.", "The lines are at their harmonic, transverse frequencies. Stability away from Γ wasn't calculated. Intensities are areas, averaged over directions and for a mole of the formula as it's written. A relative one has the largest as 100, and is null where symmetry forbids the line. Brackets give the direction of the field that is absorbed. Only the main shares of the kinetic energy are given.", "The remaining notes are on the crystal's structure and ground state.", "The gap in r²SCAN+U may be too narrow, but a U on Mo or W can also open a gap in a crystal that is really a metal.", "r²SCAN+U can choose the wrong magnetic order, or give one to a crystal that really has none.", "With a U, an order of the d orbitals can distort a crystal far more than it really does."], "caution": "The crystal's structure or ground state is in some doubt; see the notes after the results.", "structure": {"cell": {"a": 5.515, "b": 12.696, "c": 5.512, "beta": 90.8}, "sites": [["Sr", "4g", 0, 0.3521, 0], ["Sr", "4h", 0, 0.1458, 0.5], ["V", "2a", 0, 0, 0], ["Mo", "2d", 0, 0.5, 0.5], ["O", "4g", 0, 0.1592, 0], ["O", "4h", 0, 0.3385, 0.5], ["O", "4i", 0.246, 0, 0.7527], ["O", "4i", 0.2563, 0, 0.2554]], "relaxed_in": "r²SCAN+U (U = 1 eV on V and 2.7 eV on Mo)", "starting_structure": "a guess, made by putting other elements into another crystal's structure, and relaxing or resizing it with learned potentials"}, "values": {"infrared_active_lines": 21, "strongest_line_cm-1": 380, "its_intensity_km_per_mol": 3201, "total_intensity_km_per_mol": 14724, "highest_polar_longitudinal_frequency_cm-1": 746, "lines": [{"frequency_cm-1": 86, "symmetry": "Bg", "relative_intensity": null, "raman_active": true, "kinetic_energy": "Sr 51%, O 49%"}, {"frequency_cm-1": 103, "symmetry": "Bg", "relative_intensity": null, "raman_active": true, "kinetic_energy": "Sr 79%, O 21%"}, {"frequency_cm-1": 106, "symmetry": "Bu (⊥ b)", "relative_intensity": 0, "raman_active": false, "kinetic_energy": "Sr 91%"}, {"frequency_cm-1": 114, "symmetry": "Bg", "relative_intensity": null, "raman_active": true, "kinetic_energy": "Sr 90%"}, {"frequency_cm-1": 117, "symmetry": "Bg", "relative_intensity": null, "raman_active": true, "kinetic_energy": "Sr 87%"}, {"frequency_cm-1": 120, "symmetry": "Ag", "relative_intensity": null, "raman_active": true, "kinetic_energy": "O 100%"}, {"frequency_cm-1": 122, "symmetry": "Bu (⊥ b)", "relative_intensity": 5, "raman_active": false, "kinetic_energy": "Sr 81%"}, {"frequency_cm-1": 140, "symmetry": "Au (∥ b)", "relative_intensity": 0, "raman_active": false, "kinetic_energy": "Sr 93%"}, {"frequency_cm-1": 144, "symmetry": "Bu (⊥ b)", "relative_intensity": 26, "raman_active": false, "kinetic_energy": "Sr 47%, O 33%"}, {"frequency_cm-1": 146, "symmetry": "Bg", "relative_intensity": null, "raman_active": true, "kinetic_energy": "Sr 57%, O 43%"}, {"frequency_cm-1": 149, "symmetry": "Bu (⊥ b)", "relative_intensity": 18, "raman_active": false, "kinetic_energy": "Sr 54%, O 27%"}, {"frequency_cm-1": 166, "symmetry": "Ag", "relative_intensity": null, "raman_active": true, "kinetic_energy": "Sr 100%"}, {"frequency_cm-1": 199, "symmetry": "Au (∥ b)", "relative_intensity": 13, "raman_active": false, "kinetic_energy": "Sr 43%, Mo 24%, O 23%"}, {"frequency_cm-1": 203, "symmetry": "Ag", "relative_intensity": null, "raman_active": true, "kinetic_energy": "Sr 100%"}, {"frequency_cm-1": 209, "symmetry": "Bg", "relative_intensity": null, "raman_active": true, "kinetic_energy": "O 68%, Sr 32%"}, {"frequency_cm-1": 218, "symmetry": "Bu (⊥ b)", "relative_intensity": 6, "raman_active": false, "kinetic_energy": "O 83%"}, {"frequency_cm-1": 244, "symmetry": "Bu (⊥ b)", "relative_intensity": 14, "raman_active": false, "kinetic_energy": "O 78%, Mo 19%"}, {"frequency_cm-1": 246, "symmetry": "Bg", "relative_intensity": null, "raman_active": true, "kinetic_energy": "O 99%"}, {"frequency_cm-1": 248, "symmetry": "Bg", "relative_intensity": null, "raman_active": true, "kinetic_energy": "O 99%"}, {"frequency_cm-1": 249, "symmetry": "Bu (⊥ b)", "relative_intensity": 15, "raman_active": false, "kinetic_energy": "O 77%"}, {"frequency_cm-1": 250, "symmetry": "Au (∥ b)", "relative_intensity": 0, "raman_active": false, "kinetic_energy": "V 55%, Mo 32%"}, {"frequency_cm-1": 269, "symmetry": "Bu (⊥ b)", "relative_intensity": 1, "raman_active": false, "kinetic_energy": "O 75%, V 17%"}, {"frequency_cm-1": 317, "symmetry": "Au (∥ b)", "relative_intensity": 6, "raman_active": false, "kinetic_energy": "O 97%"}, {"frequency_cm-1": 363, "symmetry": "Bu (⊥ b)", "relative_intensity": 36, "raman_active": false, "kinetic_energy": "O 72%, Mo 25%"}, {"frequency_cm-1": 376, "symmetry": "Bg", "relative_intensity": null, "raman_active": true, "kinetic_energy": "O 100%"}, {"frequency_cm-1": 378, "symmetry": "Bu (⊥ b)", "relative_intensity": 50, "raman_active": false, "kinetic_energy": "O 73%"}, {"frequency_cm-1": 380, "symmetry": "Au (∥ b)", "relative_intensity": 100, "raman_active": false, "kinetic_energy": "O 66%, V 22%", "motion": "stretches V–O"}, {"frequency_cm-1": 393, "symmetry": "Bu (⊥ b)", "relative_intensity": 4, "raman_active": false, "kinetic_energy": "V 66%, O 19%"}, {"frequency_cm-1": 394, "symmetry": "Bg", "relative_intensity": null, "raman_active": true, "kinetic_energy": "O 100%"}, {"frequency_cm-1": 403, "symmetry": "Bu (⊥ b)", "relative_intensity": 2, "raman_active": false, "kinetic_energy": "V 48%, Mo 25%, O 22%"}, {"frequency_cm-1": 439, "symmetry": "Ag", "relative_intensity": null, "raman_active": true, "kinetic_energy": "O 100%"}, {"frequency_cm-1": 451, "symmetry": "Au (∥ b)", "relative_intensity": 4, "raman_active": false, "kinetic_energy": "O 89%"}, {"frequency_cm-1": 475, "symmetry": "Ag", "relative_intensity": null, "raman_active": true, "kinetic_energy": "O 100%"}, {"frequency_cm-1": 485, "symmetry": "Au (∥ b)", "relative_intensity": 17, "raman_active": false, "kinetic_energy": "O 96%", "motion": "stretches Mo–O"}, {"frequency_cm-1": 570, "symmetry": "Ag", "relative_intensity": null, "raman_active": true, "kinetic_energy": "O 100%", "motion": "stretches Mo–O"}, {"frequency_cm-1": 598, "symmetry": "Bu (⊥ b)", "relative_intensity": 74, "raman_active": false, "kinetic_energy": "O 95%", "motion": "stretches Mo–O and V–O"}, {"frequency_cm-1": 666, "symmetry": "Bu (⊥ b)", "relative_intensity": 68, "raman_active": false, "kinetic_energy": "O 90%", "motion": "stretches Mo–O and V–O"}, {"frequency_cm-1": 689, "symmetry": "Ag", "relative_intensity": null, "raman_active": true, "kinetic_energy": "O 100%", "motion": "stretches Mo–O and V–O"}, {"frequency_cm-1": 712, "symmetry": "Ag", "relative_intensity": null, "raman_active": true, "kinetic_energy": "O 100%", "motion": "stretches Mo–O and V–O"}]}, "ground_state": {"method": "r²SCAN+U", "program": "dft", "energy_above_hull_meV_per_atom": 0, "magnetic_order": "antiferromagnetic"}, "notes_on_the_results": {"notes": ["The Born charges, as means over directions and each element's atoms, are 2.51 for Sr, 2.32 for V, 7.52 for Mo and −2.48 for O. A line's dipole needn't follow from the mean Born charges, since their principal values run from −1.99 to 4.94 for V, from 4.99 to 10.74 for Mo and from −5.02 to −1.35 for O.", "The remaining notes are on the crystal's structure and ground state.", "The crystal's relaxation began in space group Cmmm with 14 atoms in the primitive cell, and didn't keep that symmetry.", "The lowest calculated mixture of competing phases rests on the fitted energy of Mo, with which that metal's compounds are usually off by 0.1 eV for each of its atoms, and seldom by over 0.3. Alloys and other metal-rich compounds of Mo are left out in r²SCAN+U, and one of them might lower the mixture."]}, "run_times": {"this_property": ["r²SCAN+U finite-difference Γ-point phonons with their ground state (28 atoms, 72 k-points, spin-polarised): 29 min on 16 vCPUs (Intel Xeon).", "r²SCAN+U single point with Berry-phase polarisation, 43 runs (28 atoms, 150 k-points, spin-polarised): 80 s to 4.3 min each on 16 vCPUs (Intel Xeon), summing to 2.1 h.", "HSE06 single point, with its SCF unconverged (28 atoms, 24 k-points, spin-polarised): 5.9 min on 16 vCPUs (Intel Xeon).", "HSE06 single point (28 atoms, 24 k-points, spin-polarised): 18 min on 16 vCPUs (Intel Xeon).", "HSE06 DFPT permittivity and Born charges with their ground state (28 atoms, 24 k-points, further k-points of its own for the field's response, spin-polarised): 34 min on 32 vCPUs (Intel Xeon).", "Together these used 65 vCPU-hours."]}}